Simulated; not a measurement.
{"formula": "PbSeO3", "space_group": "P2_1/c", "property": "effective masses", "method": {"name": "r²SCAN without spin–orbit coupling or phonons, as the bare bands' conductivity masses, averaged over each edge's carriers at 300 K", "program": "The DFT code and BoltzTraP2 26.3.1"}, "notes": ["A carrier's mass is the harmonic mean over directions.", "The distance to the next band is the least at one k-point, among the states within 0.1 eV of the edge.", "Spin–orbit coupling on its heavy atoms can change the masses markedly.", "Coordinates of k are in the reciprocal axes of the conventional cell.", "The remaining notes are on the crystal's structure and ground state.", "The gap in r²SCAN is typically 20 to 30% too narrow, by our tests.", "With spin–orbit coupling a gap in r²SCAN is usually too narrow, so it needn't be nearer the real one than the gap without."], "caution": "Some of these results are doubtful; see the notes after them.", "structure": {"cell": {"a": 9.21, "b": 8.089, "c": 8.873, "beta": 103.71}, "sites": [["Pb", "4e", 0.0011, 0.1633, 0.1756], ["Pb", "4e", 0.3981, 0.6843, 0.7727], ["Se", "4e", 0.203, 0.5071, 0.0502], ["Se", "4e", 0.3217, 0.1006, 0.9417], ["O", "4e", 0.1304, 0.6761, 0.1244], ["O", "4e", 0.1329, 0.1283, 0.8739], ["O", "4e", 0.1551, 0.5561, 0.8564], ["O", "4e", 0.3269, 0.6104, 0.4572], ["O", "4e", 0.352, 0.156, 0.13], ["O", "4e", 0.3866, 0.5544, 0.1018]], "relaxed_in": "r²SCAN", "starting_structure": "a measured one from the Crystallography Open Database"}, "values": {"electron_mass_mₑ": 1.7, "electron_masses_by_direction_mₑ": {"along b": 0.97, "at 14° from [101]": 1.6, "at 16° from [10−1]": 6.8}, "electron_density_of_states_mass_mₑ": 3.8, "effective_density_of_conduction_states_at_300_K_per_cm3": 1.9e+20, "conduction_bottom_at": "near k = (0.06, 0.45, −0.09)", "distance_to_the_next_conduction_band_eV": 0.0, "hole_mass_mₑ": 4.3, "hole_masses_by_direction_mₑ": {"along b": 3.2, "normal to the bc plane": 4.6, "along c": 5.9}, "hole_density_of_states_mass_mₑ": 5.9, "effective_density_of_valence_states_at_300_K_per_cm3": 3.6e+20, "valence_top_at": "near k = (0.33, 0, −0.33)", "distance_to_the_next_valence_band_eV": 0.0}, "ground_state": {"method": "r²SCAN", "program": "dft", "energy_above_hull_meV_per_atom": 0, "magnetic_order": "none"}, "notes_on_the_results": {"notes": ["The remaining notes are on the crystal's structure and ground state.", "The ground state's band edges weren't searched for again with spin–orbit coupling, so its gap with that may be too wide."], "on_the_method": {"known_error": "We have no test on bands as narrow as its holes', whose masses depend strongly on the functional, and whose real carriers often hop as small polarons."}}, "run_times": {"this_property": ["r²SCAN single point with band energies, 7 runs (40 atoms, 18 k-points): from 11 s (bands at 2 k-points) to 4.5 min (bands at 258 k-points) on 16 vCPUs (Intel Xeon), summing to 15 min.", "BoltzTraP2, band interpolation and Boltzmann transport (40 atoms, 12 bands, 571 irreducible k-points): 16 s on 4 vCPUs (AMD EPYC).", "Together these used 4.1 vCPU-hours."]}}